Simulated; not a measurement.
{"formula": "ZrMoFe4", "space_group": "F-43m", "property": "relaxed structure and formation energy", "method": {"name": "r²SCAN", "program": "dft", "known_error": "On magnetic metals in our tests, it missed measured formation enthalpies by 0.08 eV per atom and volumes by 2% on average. Its competing phases and elements may have used any of our builds. Put on one zero, their energies agreed within 0.13 meV per atom in nine of ten, but about one magnetic run in fifty ended in another state."}, "notes": ["A learned potential took the relaxation's first steps, and DFT finished it. No distortion of lower symmetry was looked for, except any that an order of spins or orbitals brings, so the crystal may be unstable against one.", "The hull is built from a list of measured and predicted phases of these elements, in the same method. Most of those were relaxed by a learned potential and then loosely by DFT, which in a few left the potential's cell as it was.", "In our tests the cohesive energies of 22 transition metals missed by 0.4 eV per atom on average, and a compound carries its elements' errors in proportion.", "The states at the Fermi level are averaged over about 0.1 eV.", "The formation energy is relative to ω-Zr (lower in r²SCAN than its usual form), bcc Mo and ferromagnetic bcc Fe.", "Our list of phases has no other structure of this formula, so none was compared.", "r²SCAN puts the magnetic metals Cr, Fe and Co too low in energy beside many of their compounds, so one that has been made can seem unstable, most of all where that element is among its competing phases. In our tests, the formation energies of CoSb, Co₂P, Zr₂Co, HfCo₂, FeGe, FeSi and Cr₃Si lay about 0.1 to 0.2 eV per atom above measured ones, but those of Pt's alloys with Cr or Fe (CrPt₃, FePt, FePt₃ and Fe₃Pt) lay about as far below.", "r²SCAN can give a metal moments that are too large, or that the real one lacks, and can choose the wrong order."], "values": {"formation_energy_eV_per_atom": 0.021, "energy_above_hull_meV_per_atom": 130, "cohesive_energy_eV_per_atom": 4.98, "band_gap_eV": 0.0, "states_at_fermi_level_per_eV_per_atom": 0.8, "unenhanced_sommerfeld_coefficient_mJ_per_K2_per_mol_of_atoms": 1.89, "density_g_per_cm3": 8.12, "volume_Å3_per_atom": 14.0, "magnetic_order": "ferromagnetic", "kind_of_order_is_decided_in_this_method": true, "net_moment_μB_per_formula_unit": 9.74, "dimensions_of_bonding": 3, "is_polar": false, "nearest_neighbours_Å": {"Fe–Fe": 2.44, "Mo–Fe": 2.88, "Zr–Fe": 2.88}, "neighbours": {"Zr": "12 Fe at 2.88 Å and 4 Mo at 3.01 Å", "Mo": "12 Fe at 2.88 Å and 4 Zr at 3.01 Å", "Fe": "6 Fe (3 at 2.44 and 3 at 2.47 Å), 3 Mo at 2.88 Å and 3 Zr at 2.88 Å [icosahedron]"}, "lowest_mixture_of_other_formulas": [{"formula": "ZrFe5", "space_group": "F-43m", "share_of_atoms": 0.667, "formation_energy_eV_per_atom": -0.113, "structure_is_by_analogy": true}, {"formula": "ZrFe2", "space_group": "Fd-3m", "share_of_atoms": 0.167, "formation_energy_eV_per_atom": -0.199, "structure_is_from": "the Materials Project"}, {"formula": "Mo", "share_of_atoms": 0.167}], "energy_above_that_mixture_meV_per_atom": 130}, "structure": {"cell": {"a": 6.951}, "sites": [["Zr", "4a", 0, 0, 0], ["Mo", "4c", 0.25, 0.25, 0.25], ["Fe", "16e", 0.6243, 0.6243, 0.6243]], "relaxed_in": "r²SCAN", "before_relaxation": {"source": "a calculated one from the Alexandria database", "space_group": "F-43m", "cell": {"a": 6.857}, "sites": [["Zr", "4a", 0, 0, 0], ["Mo", "4c", 0.25, 0.25, 0.25], ["Fe", "16e", 0.6245, 0.6245, 0.6245]]}}, "run_times": {"relaxation_and_ground_state": ["The learned potential PET-OMat, first guess at the structure, which DFT may not use (6 atoms): 12 s on 4 vCPUs (Intel Xeon).", "r²SCAN single point, 13 runs: from 5 s (6 atoms, 5×5×5 k-mesh, spin-polarised) to 47 s (12 atoms, 216 k-points, spin-polarised, light settings) on 4 vCPUs, summing to 3.9 min.", "r²SCAN single point (12 atoms, 512 k-points, spin-polarised): 15 s on 16 vCPUs (Intel Xeon).", "r²SCAN relaxation (6 atoms, 8×8×8 k-mesh, spin-polarised, 5 steps): 20 s on 4 vCPUs (Intel Xeon).", "r²SCAN relaxation, 2 runs (spin-polarised): 14 s (6 atoms, 432 k-points, 8 steps) and 16 s (12 atoms, 256 k-points, 6 steps) on 16 vCPUs (AMD EPYC).", "r²SCAN single point with band energies (6 atoms, 1,024 k-points, bands at 108 k-points, spin-polarised): 40 s on 4 vCPUs (Intel Xeon).", "Together these used 32 vCPU-minutes."]}}